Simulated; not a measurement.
{"formula": "MnPd4Al", "space_group": "Cmmm", "property": "orbital make-up of the electronic states", "method": {"name": "r²SCAN, with Löwdin's projections of the states", "program": "our DFT code", "known_error": "In our tests on 61 crystals, our DFT code and VASP agreed within 0.05 eV on a centre and 1 point on a share nine times in ten, but another choice of orbitals often changes a share by 10 to 60% of itself, and typically moves a centre by 0.1 eV, or by 0.3 for an early metal's d and 0.7 for a metal's p."}, "notes": ["Our DFT code projects the states on free atoms' orbitals, made orthogonal by Löwdin's method, and our own script averages over energy, so counts and shares are approximate.", "A shell's centre is the mean energy of the middle 80% of its filled states, over all its element's atoms, and its marks are the means around their 10% and 90% points. Its count includes its share of the bonds, so a formally empty shell has one too.", "Energies are from the Fermi level, and states are counted down to −12 eV, or −17 for Al 3p. A shell may have gaps between its marks, so its centre is a mean and needn't be a level. Weight in a distant band can pull a mark far out, and the centre too.", "Densities of states are of both spins, and are converged to about 5%, except beside narrow peaks and in dips. Those at the Fermi level are averaged over about 0.1 eV, so beside a steep edge they take in its tail.", "The rest of the states lies in shells that aren't named, such as most elements' outer s, or in no orbital, as between the atoms. Most metals' empty p shells aren't projected on, so their neighbours' counts and shares take in part of that weight.", "The remaining notes are on the crystal's structure and ground state.", "r²SCAN can give a metal moments that are too large, or that the real one lacks, and can choose the wrong order."], "values": {"filled_shells": {"Mn 3d": {"electrons_per_atom": 5.4, "centre_eV": -3.19, "lower_mark_eV": -5.0, "upper_mark_eV": -1.3}, "Pd 4d": {"electrons_per_atom": 9.4, "centre_eV": -3.08, "lower_mark_eV": -5.0, "upper_mark_eV": -1.3}, "Al 3p": {"electrons_per_atom": 2.2, "centre_eV": -4.08, "lower_mark_eV": -6.0, "upper_mark_eV": -0.9}}, "states_at_the_fermi_level_per_eV_per_atom": 0.28, "mean_states_per_eV_per_atom_in_ranges_from_the_fermi_level": {"−1.5 to 0 eV": 0.78, "−0.3 to 0 eV": 0.29, "0 to 0.3 eV": 0.29, "0 to 1.5 eV": 0.38}, "shares_at_the_fermi_level_percent": {"Pd 4d": 43, "Al 3p": 17, "Mn 3d": 9, "the rest": 31}, "states_at_the_fermi_level_per_eV_per_atom_of_its_element": {"Mn 3d": 0.15, "Pd 4d": 0.18, "Al 3p": 0.29}}, "structure": {"cell": {"a": 4.131, "b": 10.285, "c": 4.125}, "sites": [["Mn", "2a", 0, 0, 0], ["Pd", "4i", 0, 0.346, 0], ["Pd", "4j", 0, 0.1548, 0.5], ["Al", "2c", 0.5, 0, 0.5]], "relaxed_in": "r²SCAN", "starting_structure": "a calculated one from the Alexandria database"}, "ground_state": {"method": "r²SCAN", "program": "our DFT code", "energy_above_hull_meV_per_atom": 32, "magnetic_order": "antiferromagnetic"}, "notes_on_the_results": {"notes": ["Within 1.5 eV of the Fermi level the density of states, per eV and atom and averaged over about 0.1 eV, is highest (1.73) at −1.45 eV. Within 1.5 eV of the Fermi level it is lowest (0.28) at −0.05 eV."]}, "run_times": {"this_property": ["Our DFT code, r²SCAN single point with density of states (24 atoms, 243 k-points, 1,156-point k-mesh for the density of states, spin-polarised): 12 min on 16 vCPUs (AMD EPYC)."]}}